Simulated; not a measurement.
{"formula": "AgMg2InSe4", "space_group": "I-42m", "property": "point defect", "of": {"defect": "Mg on In's site"}, "method": {"name": "HSE06 supercell at one k-point, with the atoms held where r²SCAN+rVV10 left them after a search in PBEsol, and corrected for its size", "program": "VASP 6.6.1, with our DFT code for the band gap and the permittivities, and pydefect 0.10.1 for the correction", "known_error": "This sort of defect wasn't checked systematically, but donors' levels deeper than 0.1 eV were 0.3 eV from measured ones on average, and anion vacancies' 0.5 eV."}, "notes": ["Charges from +1 to −1 were calculated, in a supercell of 48 atoms whose images lie 11.2 Å apart. There, at one mean-value k-point, away from Γ, VASP relaxed eight defect structures with PBEsol, and then, with r²SCAN+rVV10, the best at each charge that the defect held. A relaxation stops, often at its first step in the second functional, once it is predicted to gain under 4 meV more in the first or 8 meV in the second, and that gain is counted. One that runs out of steps may have up to 50 meV left. The size correction (after Kumagai and Oba) uses a static permittivity of 8.0 to 8.3 by axis.", "Only the nearest neighbours are listed, so longer bonds may be left out.", "The remaining notes are on the crystal's structure and ground state.", "r²SCAN+rVV10 puts Cu's and Ag's filled d levels too high, so such a compound's gap is typically 0.6 to 1.1 eV too narrow, and can close."], "caution": "Some of these results are doubtful; see the notes after them.", "values": {"host_band_gap_eV": 2.21, "stable_charges": [0, -1], "transition_levels": [{"charges": "0/-1", "above_valence_band_eV": null, "below_conduction_band_eV": null}]}, "structure": {"cell": {"a": 6.051, "c": 11.708}, "sites": [["Ag", "2a", 0, 0, 0], ["Mg", "4d", 0, 0.5, 0.25], ["In", "2b", 0, 0, 0.5], ["Se", "8i", 0.2457, 0.2457, 0.371]], "relaxed_in": "r²SCAN+rVV10", "starting_structure": "a calculated one from the Alexandria database"}, "ground_state": {"method": "r²SCAN+rVV10", "program": "our DFT code", "energy_above_hull_meV_per_atom": 17, "magnetic_order": "none"}, "notes_on_the_results": {"notes": ["VASP then ran HSE06 on three of the defect's structures and on the perfect cell, with the atoms held. Those are the states that were stable in r²SCAN or might become so, and the hybrid hasn't tested any other charge. The valence-band top is the perfect cell's highest level, moved by r²SCAN's step from its k-point to the true top, and the gap of 2.2 eV is HSE06's by our DFT code.", "A carrier is widely spread in the hybrid. In so small a cell its exchange with itself and the size correction then make its level too deep, so that isn't settled. In our tests such acceptors came out 0.15 to 0.35 eV deeper than measured.", "As the Fermi level rises through the gap, the defect's charge goes from 0 to −1. (0/−1) isn't settled, and came out 0.34 eV above the valence-band top and 1.87 eV below the conduction-band bottom. No positive state was found to be stable in the gap (though the crossing (+1/0) lies only 0.32 eV inside the valence band).", "Counting from the valence-band top, the study from r²SCAN+rVV10's energies, in the same gap, has (0/−1) not settled.", "At a charge of −1, it has 4 Se at 2.54 Å, where In had 4 Se at 2.59 Å. At a charge of 0, with one unpaired electron and 45% of the atoms' spin on two Se and two Ag, it has 4 Se at 2.53 to 2.57 Å, where In had 4 Se at 2.59 Å.", "At a charge of 0 a carrier has a wide orbital, which in so small a cell gains up to 0.10 eV too much by exchange with itself, so it may be bound that much less."]}, "run_times": {"this_property": ["Our DFT code, r²SCAN single point, 2 runs (8 atoms): 8 s (75 k-points) and 13 s (200 k-points) on 4 vCPUs (AMD EPYC).", "Our DFT code, r²SCAN single point with band energies, 3 runs (8 atoms): from 8 s (75 k-points, bands at 3 k-points) to 15 s (75 k-points, bands at 49 k-points) on 4 vCPUs (AMD EPYC), summing to 34 s.", "Our DFT code, HSE06 single point (8 atoms, 75 k-points): 34 s on 16 vCPUs (AMD EPYC).", "Our DFT code, r²SCAN DFPT Γ-point phonons, permittivity and Born charges with their ground state (8 atoms, 75 k-points, further k-points of its own for the field's response): 42 s on 16 vCPUs (AMD EPYC).", "pydefect, finite-size charge corrections, 15 runs: 2 to 3 s each on 4 vCPUs (AMD EPYC), summing to 42 s.", "Its runs, timed or not, include those on the perfect crystal, and the semilocal search for the defect's structures."]}}